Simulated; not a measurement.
{"formula": "Fr2TaSCl5", "space_group": "I4mm", "property": "spin–orbit splittings at the band edges", "method": {"name": "r²SCAN with spin–orbit coupling", "program": "dft", "known_error": "In our tests on 11 semiconductors with no atom heavier than tellurium, r²SCAN's split-off energies were typically 5% under the measured ones (in Carrier and Wei, arXiv:cond-mat/0403409), while its gaps are usually too narrow, and its spin splittings have had only one test against measurement (Sakano et al., arXiv:1205.3005)."}, "notes": ["The bands, and so the gap, were made self-consistent with spin–orbit coupling, with no atom moved.", "Coordinates of k are in the reciprocal axes of the conventional cell.", "The remaining notes are on the crystal's structure and ground state.", "Nearly all the compounds of Fr from which the hull is built are copies of like elements' compounds, so a missing competing phase is likelier than usual.", "The gap of a halide in r²SCAN+rVV10 is typically 25 to 35% too narrow, by our tests."], "structure": {"cell": {"a": 7.264, "c": 10.622}, "sites": [["Fr", "4b", 0, 0.5, 0], ["Ta", "2a", 0, 0, 0.2295], ["S", "2a", 0, 0, 0.022], ["Cl", "2a", 0, 0, 0.4733], ["Cl", "8c", 0.2331, 0.2331, 0.2527]], "relaxed_in": "r²SCAN+rVV10", "starting_structure": "a guess, made by putting other elements into another crystal's structure, with its cell estimated from like compounds, by learned potentials and a fit to DFT's volumes"}, "values": {"r²SCAN_gap_without_the_coupling_eV": 2.62, "r²SCAN_gap_with_the_coupling_eV": 2.56, "valence_top_at": "Γ", "conduction_bottom_at": "zone-boundary point k = (0, 0, 1)", "valence_spin_splitting_meV": 0, "valence_spin_splitting_coefficient_α_eV_Å": "under 0.05", "conduction_spin_splitting_meV": 0, "conduction_spin_splitting_coefficient_α_eV_Å": "under 0.05"}, "ground_state": {"method": "r²SCAN+rVV10", "program": "dft", "energy_above_hull_meV_per_atom": 0, "magnetic_order": "none"}, "notes_on_the_results": {"notes": ["Without the coupling, neither edge is a threefold level that lies clear of the other bands, so no split-off energy is given.", "Spins at the valence edge: the band's two branches lie within 1 meV of each other. Near Γ they have no splitting that is linear in k, or one with a coefficient under 0.05 eV Å. The fit gives about 0.014, which is too small to be resolved here.", "Spins at the conduction edge: the band's two branches lie within 1 meV of each other. Near the zone-boundary point k = (0, 0, 1) they have no splitting that is linear in k, or one with a coefficient under 0.05 eV Å. The fit gives about 0.012, which is too small to be resolved here."]}, "run_times": {"this_property": ["r²SCAN single point, 2 runs (9 atoms): 21 s (75 k-points) and 28 s (5×5×5 k-mesh) on 4 vCPUs (Intel Xeon).", "r²SCAN single point with band energies, 2 runs (9 atoms, 75 k-points): 13 s (bands at 12 k-points) and 49 s (bands at 43 k-points) on 4 vCPUs (Intel Xeon).", "r²SCAN+SOC single point with band energies (9 atoms, 75 k-points, with a search for the band edges over many further k-points): 2.6 min on 16 vCPUs (Intel Xeon).", "Together these used 49 vCPU-minutes."]}}